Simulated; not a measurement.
{"formula": "CsYMnS3", "space_group": "Cmcm", "property": "orbital make-up of the electronic states", "method": {"name": "r²SCAN+rVV10, with Löwdin's projections of the states", "program": "our DFT code", "known_error": "In our tests on 61 crystals, our DFT code and VASP agreed within 0.05 eV on a centre and 1 point on a share nine times in ten, but another choice of orbitals often changes a share by 10 to 60% of itself, and typically moves a centre by 0.1 eV, or by 0.3 for an early metal's d and 0.7 for a metal's p."}, "notes": ["Our DFT code projects the states on free atoms' orbitals, made orthogonal by Löwdin's method, and our own script averages over energy, so counts and shares are approximate.", "A shell's centre is the mean energy of the middle 80% of its filled states, over all its element's atoms, and its marks are the means around their 10% and 90% points. Its count includes its share of the bonds, so a formally empty shell has one too.", "Energies are from the valence-band top, and states are counted down to −12 eV, or −17 for Cs 5p, Y 4d and S 3p. A shell may have gaps between its marks, so its centre is a mean and needn't be a level. Weight in a distant band can pull a mark far out, and the centre too.", "The shares of the highest filled and the lowest empty state are means over any states that are degenerate with them. Those within 0.3 eV can differ, since a flatter band nearby can outweigh that state.", "The rest of the states lies in shells that aren't named, such as most elements' outer s, or in no orbital, as between the atoms. Most metals' empty p shells aren't projected on, so their neighbours' counts and shares take in part of that weight.", "The empty d shell of Cs isn't projected on, so the other atoms' shares take in part of that weight.", "The d shell of Y is wide enough to take in part of the neighbours' states, so its weight in the filled states can be too high.", "These states are calculated without spin–orbit coupling, which would split Cs 5p.", "The remaining notes are on the crystal's structure and ground state.", "Without a U, the gap in r²SCAN+rVV10 of a compound with moments on an open d shell can be several times too narrow.", "r²SCAN+rVV10 can choose the wrong magnetic order, or give one to a crystal that really has none."], "values": {"filled_shells": {"Cs 5p": {"electrons_per_atom": 6.0, "centre_eV": -7.97, "lower_mark_eV": -8.4, "upper_mark_eV": -7.7}, "Y 4d": {"electrons_per_atom": 1.8, "centre_eV": null, "lower_mark_eV": null, "upper_mark_eV": -1.1}, "Mn 3d": {"electrons_per_atom": 5.4, "centre_eV": -2.4, "lower_mark_eV": -3.8, "upper_mark_eV": -0.5}, "S 3p": {"electrons_per_atom": 4.9, "centre_eV": -2.26, "lower_mark_eV": -3.8, "upper_mark_eV": -0.7}}, "shares_within_0.3_eV_of_the_valence_band_top_percent": {"S 3p": 60, "Mn 3d": 33, "Y 4d": 2, "the rest": 5}, "shares_within_0.3_eV_of_the_conduction_band_bottom_percent": {"Mn 3d": 46, "Y 4d": 37, "S 3p": 8, "the rest": 9}, "shares_of_the_highest_filled_state_percent": {"S 3p": 65, "Mn 3d": 29, "Y 4d": 2, "the rest": 4}, "shares_of_the_lowest_empty_state_percent": {"Mn 3d": 45, "Y 4d": 43, "S 3p": 5, "the rest": 7}}, "structure": {"cell": {"a": 4.026, "b": 15.242, "c": 10.645}, "sites": [["Cs", "4c", 0, 0.2628, 0.25], ["Y", "4a", 0, 0, 0], ["Mn", "4c", 0, 0.5409, 0.25], ["S", "4c", 0, 0.9518, 0.25], ["S", "8f", 0, 0.3837, 0.5573]], "relaxed_in": "r²SCAN+rVV10", "starting_structure": "a calculated one, made by putting other elements into a structure from the Materials Project or the Crystallography Open Database and relaxing it with the learned potential PET-OMat"}, "ground_state": {"method": "r²SCAN+rVV10", "program": "our DFT code", "energy_above_hull_meV_per_atom": 0, "magnetic_order": "antiferromagnetic"}, "notes_on_the_results": {"notes": ["Part of Y 4d lies far down, among the s bands, which pull its lower mark down to −11.9 eV, and can pull its centre too, which comes out at −3.54 eV, so neither is given as a value.", "The highest energy at which Cs 5p holds most of the states is −7.54 eV, and the next band begins 2.95 eV above that."]}, "run_times": {"this_property": ["Our DFT code, r²SCAN+rVV10 single point with density of states (24 atoms, 48 k-points, 336-point k-mesh for the density of states, spin-polarised): 2.9 min on 16 vCPUs (Intel Xeon)."]}}